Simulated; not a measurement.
{"property": "formation energy and charge levels of a defect in a 2D semiconductor or insulator", "host": "monolayer MoS₂ (2H) under 4% biaxial tension", "formula": "MoS2", "defect": "an adatom of O", "symbol": "O_ad", "series": ["Adatoms on monolayer MoS₂ under 4% biaxial tension, with what is put in changing", "O_ad in monolayer MoS₂, with the biaxial strain changing"], "method": "Plane-wave PAW DFT in our DFT code, on a free-standing monolayer that repeats only in its plane, with no symmetry and no vibrations. r²SCAN+rVV10 made 85 rough relaxations in a cell of 48 sites at one k-point, from different sites, remade bonds, random moves and net spins, and from the lowest neutral shapes among 120 relaxations in the learned potential PET-MAD and in another. r²SCAN+rVV10 relaxed the lowest few at each charge in the main cell of 108 sites at Γ, and HSE06, which has no dispersion here, relaxed the lowest few of those, and each charge's shape at the next. r²SCAN+rVV10 also tried HSE06's lowest. rev-vdW-DF2 relaxed only r²SCAN+rVV10's lowest, or failing that HSE06's. Each of these three functionals has its own lattice, which is strained and held. Forces were brought under 0.025 eV/Å. The charges from −2 to +2 were tried. The screened hybrid is a single point on HSE06's structure. It is r²SCAN with a share of exact exchange that follows the sheet's calculated screening, from 5% at short range to 100% at long range. Spin–orbit coupling is only in the values that name it, which are single points with any moment along the normal. Each listed charge's lowest state in the main cell was tested by our DFT code's search for lower electronic states. A charged cell is corrected to a lone defect by our own form of the dielectric-slab correction (after Komsa and others, Phys. Rev. X 4, 031044), with r²SCAN+rVV10's static polarisabilities and the far atoms' potentials.", "lab_check_and_known_error": "This kind missed its lab check for levels, sites and ionisation energies, and passed it for the type of doping. The levels were measured by tunnelling in Mo and W dichalcogenides on substrates, while these sheets are free, and are themselves uncertain by 0.1 to 0.35 eV. With spin–orbit shifts added, HSE06's one-electron levels missed 21 measured depths by 0.30 eV on average (14% of the gap, against a mark of 10%), mostly by being shallower, and ordered 87% of clearly different pairs rightly. Its charge transition levels missed 12 by 0.29 eV (15%), the screened hybrid's by 0.27 (14%), and both ordered only 55% rightly. HSE06 had the measured type of doping in 24 of 26 cases, and the site, shape or spin in 10 of 14, some of them measured on thicker crystals, and two hosts' ionisation energies missed by 3% on average. Before doubtful measurements were set aside those were 25 of 29, 10 of 15 and, for three hosts, 6%. No formation energy was checked against a measurement. In r²SCAN+rVV10, and mostly in Mo and W dichalcogenides, a cell about twice as large moved formation energies and levels by 0.02 eV on average (under 1% of the mean energy or gap), though a shallow carrier's can move by 0.2. In that functional VASP repeated 49 formation energies to 0.02 eV on average (0.7% of their mean size), and 99 levels to under 0.01 eV (0.3% of the gap). In 59 cases from across this kind, a search with three times the starts found an HSE06 state that was over 0.1 eV lower (4% of a typical gap) at 10 of 195 charges, by up to 0.85 eV, though at none in a Mo or W dichalcogenide.", "definitions": "A defect counts as named while its guests stay near their sites and no other atom leaves its own by most of a bond. Other defects of the same atoms, such as swaps, weren't searched in full. Charge transition levels are thermodynamic, between the lowest shapes and spins found at each charge, and include the weakly screened energy of charging a sheet in vacuum. Of the band gaps, only the screened hybrid's and G₀W₀'s have that energy too, so a level just beyond another method's edge (a negative depth) can be inside a free sheet's gap. The screened hybrid's depths can be a few tenths of an eV too large, as its gap is mostly wider than G₀W₀'s and lacks spin–orbit coupling. A substrate or a dielectric would narrow the gap, and make donors and acceptors shallower. A carrier spreads over the cell if its mean weight on the outer half of the atoms is over 60% of that on all. A charge that is only such a carrier isn't counted, and a method that doesn't hold a charge has no value for its levels. A defect that is positive at mid-gap acts as a donor, and one that is negative as an acceptor, while a neutral one may still be a deep trap. There two charges are given where a level lies within 0.1 eV, and a neutral defect's spread carrier counts as given up. The screening length is 2π times the in-plane polarisability. One-electron levels are Kohn–Sham eigenvalues above that method's valence band, aligned by the far atoms with no charge correction. They're among the ten bands on either side of the last filled one, less those that spread over the cell. Without spin or spin–orbit coupling each holds two electrons. HSE06's solid reservoirs have r²SCAN+rVV10's cells, which are scaled to its own minimum unless they hold layers, chains or molecules. In a limit that is rich in one of the host's elements, the monolayer sets the other's, and no further compound is considered. A method in which the monolayer is unstable against its elements has no such limits. Heights count from the bent sheet, and nearest atoms are in Å from the defect's middle, with z along the normal. Moments are Hirshfeld's. A small v is a vacancy.", "notes": ["At the charge +2, r²SCAN+rVV10 didn't hold a further hole at the defect.", "At the charge +1, r²SCAN+rVV10 didn't hold a further hole at the defect.", "At the charge -1, r²SCAN+rVV10 didn't hold a further electron at the defect.", "At the charge -2, r²SCAN+rVV10 didn't hold a further electron at the defect."], "host_values": {"lattice_constants_Å": {"HSE06": [3.276], "r²SCAN+rVV10": [3.299], "rev-vdW-DF2": [3.297]}, "bonds_in_HSE06_Å": {"Mo–S": [2.42]}, "band_gap_eV": {"HSE06": 1.29, "screened hybrid": 1.76, "r²SCAN+rVV10": 0.88, "rev-vdW-DF2": 0.9, "r²SCAN+rVV10 with spin–orbit coupling": 0.88}, "valence_band_from_the_vacuum_eV": {"HSE06": -6.16, "screened hybrid": -6.36, "r²SCAN+rVV10": -5.9, "rev-vdW-DF2": -5.94, "r²SCAN+rVV10 with spin–orbit coupling": -5.9}, "static_screening_length_in_r²SCAN+rVV10_Å": 46.4, "formation_energy_eV_per_formula_unit": {"HSE06": -2.77, "r²SCAN+rVV10": -2.63, "rev-vdW-DF2": -2.54}}, "formation_energy_when_neutral_eV": {"from O₂ gas": {"HSE06": -0.43, "r²SCAN+rVV10": -0.66, "rev-vdW-DF2": -0.66}}, "energy_released_as_the_free_neutral_atom_joins_the_sheet_eV": {"HSE06": 3.15, "r²SCAN+rVV10": 3.49, "rev-vdW-DF2": 3.74}, "charge_with_the_Fermi_level_at_mid_gap": {"HSE06": "0", "screened hybrid": "0", "r²SCAN+rVV10": "0", "rev-vdW-DF2": "0"}, "charges_stable_within_the_gap": {"HSE06": [0], "screened hybrid": [0]}, "charge_transition_levels": [], "agreement_of_the_methods": "HSE06, r²SCAN+rVV10 and rev-vdW-DF2 agree on the sign of the formation energy from the elements, and span 0.23 eV, or 35% of the largest. HSE06, screened hybrid, r²SCAN+rVV10 and rev-vdW-DF2 agree on its charge at mid-gap.", "states": [{"charge": 0, "method": "HSE06", "net_spin_μB": 0, "structure": "One O lies 1.36 Å beyond the sheet's outer plane of atoms, in line with a site of S along the normal, with 1 S at 1.46 Å.", "Bader_charges_e": ["O -1.25"], "one_electron_levels_in_the_gap_eV": {"HSE06": [], "r²SCAN+rVV10 with spin–orbit coupling": []}, "nearest_atoms": ["O 0.00 0.00 2.85", "S 0.00 0.00 1.39", "Mo 1.68 0.97 -0.03", "Mo 0.00 -1.94 -0.03", "Mo -1.68 0.97 -0.03", "S 1.64 2.84 1.50", "S 3.28 0.00 1.50", "S 1.63 -2.84 1.50", "S -1.64 2.84 1.50", "S -1.64 -2.84 1.50", "S -3.28 0.00 1.50"]}], "lowest_neutral_shapes_of_the_search": [{"method": "r²SCAN+rVV10, roughly, in the small cell", "above_the_lowest_eV": 0.0, "net_spin_μB": 0, "structure": "One O lies 1.38 Å beyond the sheet's outer plane of atoms, in line with a site of S along the normal, with 1 S at 1.47 Å."}, {"method": "r²SCAN+rVV10, roughly, in the small cell", "above_the_lowest_eV": 0.83, "net_spin_μB": 0, "structure": "One O lies 0.35 Å beyond the sheet's outer plane of atoms, with 1 S at 1.57 Å and 1 Mo at 2.09 Å. Of the host's atoms, these have drawn apart: Mo–S from 2.44 to 3.12 Å."}, {"method": "r²SCAN+rVV10, roughly, in the small cell", "above_the_lowest_eV": 1.43, "net_spin_μB": 0, "structure": "One O lies 1.38 Å from the sheet's middle plane, with 1 S at 1.66 Å and 2 Mo at 2.13 Å. Of the host's atoms, these have drawn apart: Mo–S from 2.44 to 3.14 Å and Mo–S from 2.44 to 3.15 Å."}], "run_times": ["r²SCAN+rVV10 single point in our DFT code (48 atoms): 20 s on 4 vCPUs (AMD EPYC).", "r²SCAN+rVV10 rough relaxations of the search, up to eight in turn, in our DFT code, 15 runs (49 atoms): 38 to 1,180 s each on 4 vCPUs (AMD EPYC, Intel Xeon).", "relaxations with a learned potential, and not DFT (49 atoms): 8 s on one shared H100.", "relaxations with the learned potential PET-MAD, and not DFT (49 atoms): 68 s on 16 vCPUs (Intel Xeon).", "r²SCAN+rVV10 single point in our DFT code, 3 runs (108 to 109 atoms): 31 to 158 s each on 16 vCPUs (AMD EPYC, Intel Xeon).", "r²SCAN+rVV10 relaxation in our DFT code, 11 runs (109 atoms): 81 to 701 s each on 16 vCPUs (AMD EPYC, Intel Xeon).", "HSE06 single point in our DFT code (108 atoms): 15 s on one H200.", "HSE06 relaxation in our DFT code (109 atoms): 212 s on 16 vCPUs (AMD EPYC 9755).", "HSE06 search for a lower electronic state in our DFT code (109 atoms): 3,504 s on 16 vCPUs (AMD EPYC 9755).", "r²SCAN+rVV10 search for a lower electronic state in our DFT code (109 atoms): 253 s on 16 vCPUs (AMD EPYC).", "screened hybrid single point in our DFT code (108 atoms): 25 s on one H200.", "screened hybrid single point with a search for a lower electronic state in our DFT code (109 atoms): 53 s on one H100.", "rev-vdW-DF2 single point in our DFT code (108 atoms): 54 s on 16 vCPUs (Intel Xeon).", "rev-vdW-DF2 relaxation with a search for a lower electronic state in our DFT code (109 atoms): 129 s on 16 vCPUs (Intel Xeon).", "r²SCAN+rVV10 spin–orbit single point in our DFT code (108 atoms): 10 s on one H200.", "r²SCAN+rVV10 spin–orbit single point with a search for a lower electronic state in our DFT code (109 atoms): 27 s on one H100."]}